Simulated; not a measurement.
{"formula": "PrLuSe3", "space_group": "Cmcm", "property": "the gap and the moments in a hybrid functional", "method": {"name": "a hybrid functional, starting from the crystal as relaxed in r²SCAN+rVV10", "program": "dft", "settings": {"hybrid": "PBE0"}, "run_in": "PBE0", "as_run": ["The DFT code calculated the crystal as relaxed in r²SCAN+rVV10, with no atom moved, in PBE0, which has 25% exact exchange at every range, with the rest of exchange and correlation from PBE."], "in_general": "Bands and any moments are made self-consistent in the hybrid from the ground state's magnetic order, with atoms held and without spin–orbit coupling. The less a crystal screens, the more exact exchange it needs. In our tests against 125 nonmagnetic solids' measured gaps, HSE06 was mostly nearer where PBE0 gave under 5 eV, which averaged 0.5 too wide. PBE0 was nearer above. Beyond 6.5 eV both fell short. The DFT code gives the levels and the moments, and our own scripts find the band edges among them.", "caveats": ["The 4f electrons of Pr are held in the core, so these bands lack their levels, some of which may really lie inside a gap.", "Our PAW files hold the 4f electrons of Pr in the core, as those of a trivalent ion, so its 4f moments and levels are left out unless a method treats that shell by name."]}, "notes": ["The DFT code calculated the crystal as relaxed in r²SCAN+rVV10, with no atom moved, in PBE0, which has 25% exact exchange at every range, with the rest of exchange and correlation from PBE.", "The 4f electrons of Pr are held in the core, so these bands lack their levels, some of which may really lie inside a gap."], "structure": {"cell": {"a": 4.02, "b": 13.026, "c": 9.926}, "sites": [["Pr", "4c", 0, 0.2522, 0.25], ["Lu", "4a", 0, 0, 0], ["Se", "4c", 0, 0.9163, 0.25], ["Se", "8f", 0, 0.3573, 0.5613]], "relaxed_in": "r²SCAN+rVV10", "starting_structure": "a measured one from the Crystallography Open Database"}, "values": {"band_gap_by_PBE0_in_eV": 1.73}, "notes_on_the_results": {"notes": ["Band gap (PBE0): 1.73 eV, indirect, from Γ to the zone-boundary point k = (0, 1, 0). The least direct gap is 2.23 eV, at a point near k = (0, 0.67, 0). r²SCAN+rVV10's own gap is 0.69 eV, and its least direct gap is 1.16 eV. Here k is in the reciprocal axes of the conventional cell."]}, "run_times": {"this_calculation": ["PBE0 single point (10 atoms, 81 k-points): 51 s on 16 vCPUs (AMD EPYC).", "PBE0 single point with band energies (10 atoms, 81 k-points, bands at 3 k-points): 1.8 min on 16 vCPUs (AMD EPYC).", "Together these used 42 vCPU-minutes."]}}